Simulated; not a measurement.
{"formula": "AcIrH4", "space_group": "C2/c", "property": "elastic stiffness", "method": {"name": "r²SCAN, from the stresses under strains of about 1% with the atoms relaxed, at 0 K", "program": "dft", "known_error": "In our tests of r²SCAN on semiconductors and insulators without moments, the bulk modulus was typically 6% from the measured one (167 crystals), and the shear modulus 4%, mostly too high (57)."}, "notes": ["The constants are the independent ones, in Voigt's notation, with x along a and y in the plane of a and b.", "The first three moduli are a polycrystal's, as Hill's means of Reuss's and Voigt's bounds, and they give the sound speeds and the Debye temperature. The hydrostatic bulk modulus is a single crystal's, in the limit of zero pressure. The minimum conductivity is Cahill's estimate of what vibrations alone would carry in the same solid fully disordered, at high temperature, and isn't the crystal's.", "An elastically stable crystal can still have unstable vibrations.", "The values leave out spin–orbit coupling.", "The remaining notes are on the crystal's structure and ground state.", "The gap in r²SCAN is typically 20 to 30% too narrow, by our tests.", "With spin–orbit coupling a gap in r²SCAN is usually too narrow, so it needn't be nearer the real one than the gap without."], "caution": "Some of these results are doubtful; see the notes after them.", "structure": {"cell": {"a": 8.141, "b": 4.813, "c": 7.707, "beta": 105.17}, "sites": [["Ac", "4e", 0, 0.2187, 0.25], ["Ir", "4c", 0.25, 0.25, 0], ["H", "8f", 0.0416, 0.2889, 0.912], ["H", "8f", 0.2058, 0.0546, 0.5803]], "relaxed_in": "r²SCAN", "starting_structure": "a calculated one from the Open Quantum Materials Database"}, "values": {"bulk_modulus_GPa": 73.1, "shear_modulus_GPa": 24.1, "young_modulus_GPa": 65.1, "poisson_ratio": 0.35, "elastically_stable": true, "elastic_constants_GPa": {"C11": 114, "C12": 54.9, "C13": 50.6, "C22": 109, "C23": 52.4, "C33": 124, "C44": 30.8, "C55": 16.1, "C66": 35.7, "C15": 11.9, "C25": -15.9, "C35": -4.6, "C46": -3.4}, "density_g_per_cm3": 9.65, "hydrostatic_bulk_modulus_GPa": 72.6, "bulk_modulus_bounds_GPa": [72.6, 73.6], "shear_modulus_bounds_GPa": [19.1, 29.1], "universal_anisotropy_index": 2.7, "bulk_over_shear_modulus": 3.03, "young_moduli_along_x_y_z_GPa": [53.4, 48.9, 91.4], "linear_compressibilities_along_x_y_z_per_TPa": [3.5, 6.04, 4.25], "longitudinal_sound_speed_km_per_s": 3.3, "transverse_sound_speed_km_per_s": 1.58, "mean_sound_speed_km_per_s": 1.78, "debye_temperature_K": 230, "minimum_lattice_thermal_conductivity_W_per_m_K": 0.68}, "ground_state": {"method": "r²SCAN", "program": "dft", "energy_above_hull_meV_per_atom": 0, "magnetic_order": "none"}, "notes_on_the_results": {"notes": ["The crystal is so anisotropic that its polycrystal's shear modulus, and what follows from that, is only a rough guide."]}, "run_times": {"this_property": ["r²SCAN relaxation in a fixed cell for the elastic constants, 9 runs (12 atoms, 120 k-points): from 6 s (3 steps) to 39 s (5 steps) on 16 vCPUs, summing to 3.5 min."]}}